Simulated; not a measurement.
{"formula": "SnSbS2Cl", "space_group": "P2_1/m", "property": "refractive index and optical absorption", "method": {"name": "r²SCAN+rVV10 by independent particles, moved to HSE06's gap, without excitons, local fields, phonons or spin–orbit coupling", "program": "dft", "known_error": "In our tests on 54 crystals with direct gaps over 1.2 eV, it missed the refractive index measured below the gap by 3% on average, while Abbe numbers were about a quarter too high, and absorption near the edge was often only half the measured."}, "notes": ["Local fields would lower the index and the absorption most for light polarised perpendicular to its chains. If p, d or f levels of Sb form a band edge, spin–orbit coupling mixes them, which can brighten a weak or forbidden transition, though not one that parity forbids, and can shrink the spread between polarisations.", "The onsets share the error of HSE06's gap. In our tests on 150 semiconductors to which it gave 1 to 4 eV, HSE06 missed the measured gap by 0.3 eV on average, and was up to about 1 eV too narrow in ionic ones.", "Coordinates of k are in the reciprocal axes of the conventional cell.", "The remaining notes are on the crystal's structure and ground state.", "The gap in r²SCAN+rVV10 is typically 20 to 30% too narrow, by our tests."], "values": {"refractive_index_at_long_wavelengths": 2.98, "electronic_permittivity": 9.14, "refractive_index_at_589_nm": 3.73, "refractive_index_at_589_nm_by_polarisation": {"at 8° from a": 2.77, "nearly perpendicular to the ab plane": 3.06, "along b": 5.37}, "birefringence_at_long_wavelengths": 1.187, "birefringence_at_589_nm": 2.599, "abbe_number": null, "onset_of_direct_absorption_at_1_per_μm_eV": 1.72, "onset_above_band_gap_eV": 0.12, "onset_of_direct_absorption_at_10_per_μm_eV": 1.96, "direct_absorption_at_589_nm_per_μm": 14, "efficiency_of_an_ideal_solar_cell_0.5_μm_thick_by_direct_absorption_percent": 26.1}, "structure": {"cell": {"a": 5.72, "b": 5.486, "c": 9.175, "beta": 109.6}, "sites": [["Sn", "2e", 0.186, 0.25, 0.3846], ["Sb", "2e", 0.1926, 0.25, 0.9225], ["S", "2e", 0.9049, 0.25, 0.0769], ["S", "2e", 0.8808, 0.25, 0.6746], ["Cl", "2e", 0.5688, 0.25, 0.2949]], "relaxed_in": "r²SCAN+rVV10", "starting_structure": "a calculated one from the Alexandria database"}, "ground_state": {"method": "r²SCAN+rVV10", "program": "dft", "energy_above_hull_meV_per_atom": 57, "magnetic_order": "none"}, "notes_on_the_results": {"notes": ["Every transition is moved up by 0.38 eV, which makes the least direct gap 1.72 eV, as in HSE06. The band gap in HSE06 is 1.60 eV, and without phonons nothing is absorbed between the two.", "The transition across r²SCAN+rVV10's least direct gap, at a point near k = (0.46, 0.36, −0.26), is weak: its Kane energy 2|p|²/m is 0.73 eV, as a mean over polarisations. The first transition at that point whose mean Kane energy is 1 eV or more lies 0.33 eV higher.", "Some polarisation reaches 1 per μm at 1.72 eV, and at 2.10 eV all of them do, a spread of 0.37 eV. The first polarisation lies along b and the last along a, 90° apart.", "Up to 9 eV, the mean ε₂, smoothed by 0.1 eV, has peaks of 12 at 2.4 eV, 8.4 at 4.0 eV and 9.0 at 5.1 eV.", "Light of 589 nm lies above the direct gap, so the index there is the real part of a complex one, which we haven't tested and which can change fast with the wavelength. The mean index doesn't rise from 656 nm to 486, where it is 3.66 and 3.10, so it has no Abbe number.", "The mean indices, the absorption, its onsets and the efficiency are from n and k averaged over the three principal polarisations, whose permittivities are the eigenvalues of the complex tensor. The electronic permittivity is the mean of those eigenvalues in the static limit, and so needn't be the mean index squared. At 589 nm the three polarisations have indices of 2.78, 3.05 and 5.37, and coefficients 4πk/λ of 1.0, 11 and 29 per μm. The onsets that are given for single polarisations are for linear ones, which needn't be these. Where the polarisations differ much, a real film or powder can be far from their mean, depending on its grains' size and orientation.", "Sunlight (AM1.5G) offers 25.3 mA/cm² above the band gap of 1.60 eV, of which a film 500 nm thick on a mirror, with no reflection at its front, absorbs 21.8 by direct transitions. With only the radiative loss of a perfect absorber with that gap, a film's efficiency would be 26.1%."]}, "run_times": {"this_property": ["HSE06 single point with band energies (10 atoms, 75 k-points, bands at 10 k-points): 31 s on 16 vCPUs (Intel Xeon).", "r²SCAN+rVV10 single point with independent-particle optics (10 atoms, 75 k-points, 97 bands, k·p interpolation between the k-points): 58 s on 4 vCPUs (Intel Xeon).", "r²SCAN+rVV10 single point with independent-particle optics (10 atoms, 75 k-points, 1 k-point for the optics, 16 empty bands): 33 s on 4 vCPUs (Intel Xeon).", "Together these used 14 vCPU-minutes."]}}